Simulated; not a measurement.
{"formula": "Zr4Co3Cu", "space_group": "Pmm2", "property": "Bader charges", "method": {"name": "r²SCAN, with Bader's analysis of the density", "program": "our DFT code", "known_error": "In our tests on over 100 crystals, our DFT code's and VASP's mean charges of an element differed by 0.01 e in the median, and by about 0.3 e at most, in perchlorates, where our DFT code's match a calculation with all the electrons."}, "notes": ["Sites are numbered by element in the order of the structure's list, and are given only where an element's atoms differ by 0.05 e or more.", "A Bader charge is not an oxidation state: in a salt it's usually smaller, and in an alloy it also counts how the atoms share the space.", "Our own script averages the atoms' charges, and gives any maximum of the density on a bond between two like atoms of a non-metal or metalloid to those atoms.", "Electrons between the atoms, as in an electride, count as an atom's unless the density has a maximum there.", "The remaining notes are on the crystal's structure and ground state.", "r²SCAN puts the magnetic metals Cr, Fe and Co too low in energy beside many of their compounds, so one that has been made can seem unstable, most of all where that element is among its competing phases.", "r²SCAN can give a metal moments that are too large, or that the real one lacks, and can choose the wrong order."], "structure": {"cell": {"a": 3.228, "b": 4.197, "c": 9.828}, "sites": [["Zr", "1a", 0, 0, 0], ["Zr", "1b", 0, 0.5, 0.2908], ["Zr", "1c", 0.5, 0, 0.5048], ["Zr", "1d", 0.5, 0.5, 0.7744], ["Co", "1a", 0, 0, 0.7307], ["Co", "1b", 0, 0.5, 0.5564], ["Co", "1c", 0.5, 0, 0.221], ["Cu", "1d", 0.5, 0.5, 0.064]], "relaxed_in": "r²SCAN", "starting_structure": "a calculated one from the Alexandria database"}, "values": {"mean_charges_e": {"Zr": 1.36, "Co": -1.4, "Cu": -1.23}, "charges_of_unlike_sites_e": {"Co1": -1.42, "Co2": -1.43, "Co3": -1.36}, "mean_basin_volumes_Å3": {"Zr": 14.9, "Co": 18.5, "Cu": 18.1}}, "ground_state": {"method": "r²SCAN", "program": "our DFT code", "energy_above_hull_meV_per_atom": 66, "magnetic_order": "antiferromagnetic"}, "run_times": {"this_property": ["Our DFT code, r²SCAN single point with Bader charges (16 atoms, 336 k-points, spin-polarised): 2.0 min on 16 vCPUs (AMD EPYC)."]}}